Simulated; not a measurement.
{"formula": "InTi3N2", "space_group": "P6_3/mmc", "property": "electric field gradients and quadrupole couplings", "method": {"name": "r²SCAN", "program": "dft", "known_error": "In our tests on 74 crystals, 83 quadrupole couplings of various elements lay typically 10% from the measured ones, and within 25% four times in five, though small ones can be far off."}, "notes": ["The gradients are for atoms at rest. Vzz is the tensor's principal value of largest size. A coupling is the size of eQVzz/h, for the isotope's tabulated quadrupole moment Q (Stone, IAEA, INDC(NDS)-0833, 2021). A site's number counts its element's sites in the structure's order.", "Spin–orbit coupling is left out, which can move the gradients at and beside In. In our tests it moved some heavy elements' by next to nothing, and Bi's in Bi₂Se₃ by over half."], "caution": "Some of these results are doubtful; see the notes after them.", "values": {"sites": {"In": {"Vzz_1e21_V_per_m2": -21.5, "asymmetry": 0.0, "Vzz_axis": "along c", "isotope": "115In", "quadrupole_coupling_size_MHz": 401, "highest_NQR_line_MHz": 66.8}, "Ti1": {"Vzz_1e21_V_per_m2": -0.08, "asymmetry": 0.0, "isotope": "49Ti", "quadrupole_coupling_size_MHz": 0.484, "highest_NQR_line_MHz": 0.104}, "Ti2": {"Vzz_1e21_V_per_m2": 2.21, "asymmetry": 0.0, "isotope": "49Ti", "quadrupole_coupling_size_MHz": 13.2, "highest_NQR_line_MHz": 2.83}, "N": {"Vzz_1e21_V_per_m2": 0.13, "asymmetry": 0.0, "isotope": "14N", "quadrupole_coupling_size_MHz": 0.062, "highest_NQR_line_MHz": 0.046}}}, "structure": {"cell": {"a": 3.054, "c": 18.824}, "sites": [["In", "2b", 0, 0, 0.25], ["Ti", "2a", 0, 0, 0], ["Ti", "4f", "1/3", "2/3", 0.1225], ["N", "4f", "1/3", "2/3", 0.5659]], "relaxed_in": "r²SCAN", "starting_structure": "a calculated one from the Open Quantum Materials Database"}, "ground_state": {"method": "r²SCAN", "program": "dft", "energy_above_hull_meV_per_atom": 19, "magnetic_order": "none"}, "notes_on_the_results": {"notes": ["By Löwdin's projections, In's p orbital along the axis of Vzz holds 1.08 electrons, and the two across it 0.67 each on average. These counts move charge from anions to cations, so they compare only between sites with like neighbours, and to about 0.03 electron. In our tests such counts followed large changes of a gradient, but not always those of about 10%.", "At Ti1, Ti2 and N, a coarser mesh of k-points may change the gradient by up to a quarter, or by 0.04 × 10²¹ V/m² where it is small."]}, "run_times": {"this_property": ["r²SCAN single point with electric field gradients (12 atoms, 1,764 k-points): 6 s on 16 vCPUs (AMD EPYC).", "r²SCAN single point with electric field gradients (12 atoms, 768 k-points): 10 s on 4 vCPUs (AMD EPYC).", "r²SCAN single point (12 atoms, 768 k-points): 15 s on 4 vCPUs (AMD EPYC).", "Together these used 3.3 vCPU-minutes."]}}